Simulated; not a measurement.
{"formula": "Co13Ni3", "space_group": "Amm2", "property": "Bader charges", "method": {"name": "r²SCAN, with Bader's analysis of the density", "program": "our DFT code", "known_error": "In our tests on over 100 crystals, our DFT code's and VASP's mean charges of an element differed by 0.01 e in the median, and by about 0.3 e at most, in perchlorates, where our DFT code's match a calculation with all the electrons."}, "notes": ["A Bader charge is not an oxidation state: in a salt it's usually smaller, and in an alloy it also counts how the atoms share the space.", "Our own script averages the atoms' charges, and gives any maximum of the density on a bond between two like atoms of a non-metal or metalloid to those atoms.", "Electrons between the atoms, as in an electride, count as an atom's unless the density has a maximum there.", "The remaining notes are on the crystal's structure and ground state.", "r²SCAN puts the magnetic metals Cr, Fe and Co too low in energy beside many of their compounds, so one that has been made can seem unstable, most of all where that element is among its competing phases.", "r²SCAN can give a metal moments that are too large, or that the real one lacks, and can choose the wrong order."], "values": {"mean_charges_e": {"Co": 0.04, "Ni": -0.16}, "mean_basin_volumes_Å3": {"Co": 10.6, "Ni": 10.8}}, "structure": {"cell": {"a": 4.94, "b": 8.02, "c": 8.581}, "sites": [["Co", "2a", 0, 0, 0.0022], ["Co", "2a", 0, 0, 0.5021], ["Co", "2b", 0.5, 0, 0.5], ["Co", "4c", 0.2523, 0, 0.2487], ["Co", "4d", 0, 0.2508, 0.1675], ["Co", "4e", 0.5, 0.25, 0.1652], ["Co", "8f", 0.2498, 0.2501, 0.4162], ["Ni", "2b", 0.5, 0, 1], ["Ni", "4c", 0.2508, 0, 0.7508]], "relaxed_in": "r²SCAN", "starting_structure": "a calculated one from the Alexandria database"}, "ground_state": {"method": "r²SCAN", "program": "our DFT code", "energy_above_hull_meV_per_atom": 25, "magnetic_order": "ferromagnetic"}, "run_times": {"this_property": ["Our DFT code, r²SCAN single point with Bader charges (16 atoms, 504 k-points, spin-polarised): 2.7 min on 16 vCPUs (AMD EPYC)."]}}